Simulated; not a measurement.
{"subject": "A step of wet etching: the Al–O bond of AlCl₂(H₂O)–OAl(OH)₂(H₂O), attacked in water by HF, with 3 further water molecules", "context": "The cluster is a free molecule that stands for one site of Al₂O₃, with no lattice to hold it. A metal starts with at most four neighbours here, fewer than it has in many solids, and so may react far more easily than its film. Its levels include its uptake of water, which is taken to be fast, so they aren't like for like with a nonmetal's. It can take up only the case's own few waters, which it shares with any second metal, so it may still have too few. The etchant is met in dilute HF. Clusters and etchants are crossed systematically, so this needn't be a workable etch, and one step's rate isn't a film's etch rate.", "cluster_smiles": "[OH][Al]([OH])(<-[OH2])[O:2][Al:1](<-[OH2])([Cl])[Cl]", "etchant_smiles": "[FH:3]", "numbered_atoms": "1 is the centre, 2 leaves it, and 3 or an atom like it attacks. Protons on N, O, S and halogens are free to move, so the names are of the starting forms.", "total_charge": 0, "method": {"search": "A learned potential (OrbMol-v2), with a correction for the solvent that we fitted to DFT, searched at random for the complexes, intermediates and saddles, with protons passing directly or by way of the other molecules. It kept only paths on which the named etchant breaks the named bond, though a water may bind the centre too, and which leave the cluster's other bonds whole. So an attack by another of the molecules, on another bond or on a capping group may be faster. It also left out structures with a further bridge to a metal, which can be much lower. Most of that search ran on a quicker network that we taught to copy the potential, which then refined the lowest. A second search tried more of the waters on each metal, and other ways of sharing them and their protons, at the minima and saddles of the likelier paths, and a third did so again at those that then seemed to decide the barrier. DFT converged those that seemed clearly lower, and ωB97M-V chose among them. B3LYP-D4 binds each of a metal's ligands about 10 kJ/mol more weakly than ωB97M-V. That, and its liking for H₃O⁺, were then allowed for in choosing those forms, the paths and the side wells. All structures are closed shells, so no path by way of radicals, or of the solid's own electrons and holes, was searched.", "structures_and_vibrations": "B3LYP-D4 in PySCF, in a C-PCM continuum of water with SMD's radii (but at least 2 Å for metals), then converged the lowest candidates, followed each saddle downhill to both its ends by relaxations in short steps, and gave the vibrations, by differences of its forces. Its basis is def2-SVP on H to F, and def2-TZVP on heavier atoms without the main groups' f functions, with diffuse functions on N, chalcogens and halogens. Every structure, vibration and energy here is from DFT or beyond. ", "energies": "Final energies are single points by PySCF, in the def2-TZVPD basis with density fitting, in SMD's continuum of water at 25 °C, with SMD18's radii for Br and I and at least 2 Å for each metal. Elements past Kr have def2's scalar-relativistic core potentials, and there is no other relativity, no spin–orbit coupling and no counterpoise correction. The second continuum is C-PCM, with 1.2 times the van der Waals radii (1.32 Å for H, and at least 2.4 Å for metals) and no surface tensions. The values in a vacuum are on the same structures. There most ions with two or more negative charges don't bind their last electrons, which only the basis holds in. CCSD(T) is a composite estimate of its basis limit in a vacuum, with ωB97M-V's solvation energy added: Hartree–Fock in quadruple zeta, MP2's correlation extrapolated from triple and quadruple zeta (both by PySCF), and Psi4's DLPNO-CCSD(T) less its local MP2 in triple zeta, with its normal cut-offs, but for a tight one on pairs and looser ones on triples. The bases are jun-cc-pV(n+d)Z for H, B to F and Al to Cl, cc-pwCVnZ for the d block, and aug-cc-pwCVnZ less its highest diffuse shell for the heavier p block, with core potentials from Cu on. The d block's outer cores and the heavier p block's d shells are correlated, and other cores are frozen. On 14 small reactions of ours, the local approximation was 0.014 eV (0.6% of their mean size) from canonical CCSD(T) on average, and at most 0.04 eV (3%), and bound every complex a little too weakly.", "charges_and_bond_orders": "Charges, Wiberg's bond orders (both in intrinsic atomic orbitals) and frontier levels are ωB97M-V's in SMD. Atoms are numbered by their lines in that point's own structure, and angles are in degrees.", "free_energies": "A free energy adds to each method's energy the zero-point and thermal terms of a rigid rotor and harmonic oscillator, with Grimme's free-rotor entropy for soft modes, at 1 mol/L. Each state is the lowest arrangement that was found for it, with no symmetry number or entropy of conformers, so values are for one bond. Changes of conformer and of hydrogen bonds, the moves of protons away from an intermediate's centre or within the reactants' and products' complexes, and a metal's uptake of water are all taken to be fast.", "barriers_and_rates": "The barrier is the largest rise in free energy along the path, from the separate reactants, their complex, or any intermediate that is reached before that rise's top. B3LYP-D4, with estimated thermal terms, judges which minima off the path are so reached. But where such a minimum seemed deep enough to raise the barrier, and its way in lay within about 30 kJ/mol of that top, ωB97M-V at 25 °C settles it for all methods. Every method's barrier is along the path that is lowest by ωB97M-V, which needn't be its own lowest. Rates are Eyring's, with no tunnelling or recrossing. The continuum is that of pure water at 25 °C at every temperature, which is a rough stand-in for a hot or concentrated bath, and its own entropy is counted in the energy. Bringing molecules together costs a gas's entropy here, so a barrier from the separate reactants probably grows too fast with temperature, by roughly 15 kJ/mol in 100 K, and these rates give no reliable activation energy."}, "known_errors": "These calculations missed their check against measurements, in every method. On 31 measured rates of molecules in water, ωB97M-V's barriers are 13 kJ/mol (17%) off on average, which is over a hundredfold in rate. It orders 49 of 53 clearly different pairs of molecules' rates rightly, but its differences are about as far off as the measured ones are large. Against 19 etch rates of Si, Ge and their compounds, each taken as one site's barrier, it's 27 kJ/mol (30%) off, and orders only 16 of 21 clear pairs rightly, so it doesn't predict selectivities. Its 22 activation energies are 30 kJ/mol (51%) too low on average. No molecule tested an oxidation, fluoride's attack on Si, or any bond of Si or Ge but Si–O, and nothing tested HfO₂, ZrO₂, a low-k film or any III–V compound but AlN. For metals, ωB97M-V's barriers are 15 kJ/mol (29%) too low on average for eight exchanges on dissolved Al and Ga. Against nine etch rates of metals' oxides they are 44 (54%) too low, and order only 8 of 14 clear pairs rightly. In our own tests, three new searches in place of the one, with an earlier and less thorough way of following them up, moved 102 barriers by 4 kJ/mol (6%) on average, 13 of them by over 10, and by at most 26. Converging and vibrating the structures again in a triple-zeta basis on every atom moved 21 smaller cases' barriers by 1.2 kJ/mol (1.4%) on average, and by at most 4. The forces leave out the grid's response. Adding it, on a finer grid, moved 34 structures' free energies by 0.3 kJ/mol on average (0.4% of a typical barrier), and by at most 3.", "separate_reactants": {"about": "The zero of every level is the cluster alone at 1 mol/L, and the etchant together with its waters at 1 mol/L, each in the continuum. The cluster's form has OH(Al) and OH(Al)(Al) in place of the named form's O(Al)(Al) and OH₂(Al), since none was found that is clearly lower by ωB97M-V. Its metal has taken up no more water there, so the other levels include any that it then binds.", "cluster": {"centre": "Al6", "centre's_charge": 1.28, "centre's_neighbours": [{"atoms": "Al6–O5", "group": "OH(Al), which leaves", "length_ang": 1.819, "bond_order": 0.43, "charge": -0.89, "hydrogen_bonds_accepted": 0}, {"atoms": "Al6–O7", "group": "OH", "length_ang": 1.75, "bond_order": 0.56, "charge": -0.91, "hydrogen_bonds_accepted": 1, "angle_from_the_leaving_atom": 100}, {"atoms": "Al6–Cl8", "group": "Cl", "length_ang": 2.155, "bond_order": 0.81, "charge": -0.46, "hydrogen_bonds_accepted": 0, "angle_from_the_leaving_atom": 110}, {"atoms": "Al6–Cl9", "group": "Cl", "length_ang": 2.153, "bond_order": 0.81, "charge": -0.46, "hydrogen_bonds_accepted": 0, "angle_from_the_leaving_atom": 108}], "highest_filled_eV": -10.762, "lowest_empty_eV": 0.358, "imaginary_modes_counted_as_real_per_cm": ["12i"]}, "etchant_with_its_waters": {"molecules": "HF + 3 H₂O", "highest_filled_eV": -11.694}}, "mechanism": "binding first: the metal takes a new group, beside its waters or in place of one, and the bond breaks afterwards", "lowest_path_found": [{"point": "the reactants' complex", "molecules": "Al₂H₁₀O₇Cl₂ + HF + H₂O", "free_energy_at_25_C_kJ_per_mol": {"ωB97M-V": -41.1, "PBE0-D3(BJ)": -34.1, "r²SCAN-D4": -43.5, "LC-ωPBE-D3(BJ)": -38.2, "ωB97M-V in C-PCM": -61.1}, "energy_without_thermal_terms_by_ωB97M-V_kJ_per_mol": -107.7, "centre": "Al6", "centre's_charge": 1.22, "centre's_neighbours": [{"atoms": "Al6–O5", "group": "OH(Al), which leaves", "length_ang": 1.891, "bond_order": 0.37, "charge": -0.89, "hydrogen_bonds_accepted": 0}, {"atoms": "Al6–O7", "group": "OH₂", "length_ang": 1.949, "bond_order": 0.34, "charge": -0.73, "hydrogen_bonds_accepted": 0, "angle_from_the_leaving_atom": 88}, {"atoms": "Al6–Cl8", "group": "Cl", "length_ang": 2.277, "bond_order": 0.66, "charge": -0.55, "hydrogen_bonds_accepted": 0, "angle_from_the_leaving_atom": 178}, {"atoms": "Al6–Cl9", "group": "Cl", "length_ang": 2.335, "bond_order": 0.6, "charge": -0.58, "hydrogen_bonds_accepted": 0, "angle_from_the_leaving_atom": 87}, {"atoms": "Al6–O11", "group": "OH₂", "length_ang": 1.965, "bond_order": 0.34, "charge": -0.71, "hydrogen_bonds_accepted": 0, "angle_from_the_leaving_atom": 89}, {"atoms": "Al6–O13", "group": "OH₂", "length_ang": 1.937, "bond_order": 0.35, "charge": -0.72, "hydrogen_bonds_accepted": 0, "angle_from_the_leaving_atom": 88}], "imaginary_modes_counted_as_real_per_cm": ["7i"]}, {"point": "saddle 1", "what": "Between the two ends of its descents, Al6–F10 forms.", "unstable_mode_per_cm": "128i", "that_mode_mostly_changes": ["Al6–F10"], "free_energy_at_25_C_kJ_per_mol": {"ωB97M-V": -3.2, "PBE0-D3(BJ)": 13.7, "r²SCAN-D4": -4.6, "LC-ωPBE-D3(BJ)": 2.6, "ωB97M-V in C-PCM": -7.3}, "energy_without_thermal_terms_by_ωB97M-V_kJ_per_mol": -86.6, "centre": "Al6", "centre's_charge": 1.22, "centre's_neighbours": [{"atoms": "Al6–O5", "group": "OH(Al), which leaves", "length_ang": 1.798, "bond_order": 0.45, "charge": -0.88, "hydrogen_bonds_accepted": 0}, {"atoms": "Al6–O7", "group": "OH", "length_ang": 1.759, "bond_order": 0.57, "charge": -0.94, "hydrogen_bonds_accepted": 1, "angle_from_the_leaving_atom": 108}, {"atoms": "Al6–Cl8", "group": "Cl", "length_ang": 2.22, "bond_order": 0.71, "charge": -0.52, "hydrogen_bonds_accepted": 0, "angle_from_the_leaving_atom": 102}, {"atoms": "Al6–Cl9", "group": "Cl", "length_ang": 2.168, "bond_order": 0.8, "charge": -0.47, "hydrogen_bonds_accepted": 0, "angle_from_the_leaving_atom": 116}, {"atoms": "Al6–F10", "group": "F", "length_ang": 2.578, "bond_order": 0.13, "charge": -0.65, "hydrogen_bonds_accepted": 2, "angle_from_the_leaving_atom": 78}]}, {"point": "intermediate 1", "what": "an intermediate with the bond whole, and a new group other than water on the metal", "molecules": "Al₂H₁₁O₇Cl₂F + H₂O", "free_energy_at_25_C_kJ_per_mol": {"ωB97M-V": -58.5, "PBE0-D3(BJ)": -39.7, "r²SCAN-D4": -57.3, "LC-ωPBE-D3(BJ)": -48.2, "ωB97M-V in C-PCM": -73.5}, "energy_without_thermal_terms_by_ωB97M-V_kJ_per_mol": -143.4, "centre": "Al6", "centre's_charge": 1.25, "centre's_neighbours": [{"atoms": "Al6–O5", "group": "OH(Al), which leaves", "length_ang": 1.921, "bond_order": 0.37, "charge": -0.89, "hydrogen_bonds_accepted": 0}, {"atoms": "Al6–O7", "group": "OH", "length_ang": 1.804, "bond_order": 0.49, "charge": -0.89, "hydrogen_bonds_accepted": 2, "angle_from_the_leaving_atom": 88}, {"atoms": "Al6–Cl8", "group": "Cl", "length_ang": 2.348, "bond_order": 0.61, "charge": -0.59, "hydrogen_bonds_accepted": 0, "angle_from_the_leaving_atom": 178}, {"atoms": "Al6–Cl9", "group": "Cl", "length_ang": 2.235, "bond_order": 0.7, "charge": -0.52, "hydrogen_bonds_accepted": 0, "angle_from_the_leaving_atom": 89}, {"atoms": "Al6–F10", "group": "F", "length_ang": 1.757, "bond_order": 0.46, "charge": -0.63, "hydrogen_bonds_accepted": 1, "angle_from_the_leaving_atom": 89}]}, {"point": "saddle 2", "what": "Between the two ends of its descents, Al6–O5 breaks.", "unstable_mode_per_cm": "52i", "that_mode_mostly_changes": ["O5–Al6"], "free_energy_at_25_C_kJ_per_mol": {"ωB97M-V": -22.4, "PBE0-D3(BJ)": -4.3, "r²SCAN-D4": -21.4, "LC-ωPBE-D3(BJ)": -12.2, "ωB97M-V in C-PCM": -34.7}, "energy_without_thermal_terms_by_ωB97M-V_kJ_per_mol": -99.1, "centre": "Al6", "centre's_charge": 1.25, "centre's_neighbours": [{"atoms": "Al6–O5", "group": "OH(Al), which leaves", "length_ang": 2.889, "bond_order": 0.09, "charge": -0.9, "hydrogen_bonds_accepted": 1}, {"atoms": "Al6–O7", "group": "OH", "length_ang": 1.754, "bond_order": 0.57, "charge": -0.92, "hydrogen_bonds_accepted": 1, "angle_from_the_leaving_atom": 73}, {"atoms": "Al6–Cl8", "group": "Cl", "length_ang": 2.199, "bond_order": 0.75, "charge": -0.5, "hydrogen_bonds_accepted": 0, "angle_from_the_leaving_atom": 176}, {"atoms": "Al6–Cl9", "group": "Cl", "length_ang": 2.168, "bond_order": 0.77, "charge": -0.48, "hydrogen_bonds_accepted": 0, "angle_from_the_leaving_atom": 78}, {"atoms": "Al6–F10", "group": "F", "length_ang": 1.721, "bond_order": 0.49, "charge": -0.62, "hydrogen_bonds_accepted": 1, "angle_from_the_leaving_atom": 75}], "other_imaginary_modes_counted_as_real_per_cm": ["71i"]}, {"point": "the products' complex", "molecules": "AlH₆O₃Cl₂F + AlH₇O₅", "free_energy_at_25_C_kJ_per_mol": {"ωB97M-V": -47.4, "PBE0-D3(BJ)": -28.6, "r²SCAN-D4": -46.8, "LC-ωPBE-D3(BJ)": -37.0, "ωB97M-V in C-PCM": -60.9}, "energy_without_thermal_terms_by_ωB97M-V_kJ_per_mol": -126.0, "centre": "Al6", "centre's_charge": 1.24, "centre's_neighbours": [{"atoms": "Al6–O5", "group": "OH(Al), which leaves", "length_ang": 6.079, "bond_order": 0, "charge": -0.99, "hydrogen_bonds_accepted": 0}, {"atoms": "Al6–O7", "group": "OH₂", "length_ang": 1.921, "bond_order": 0.37, "charge": -0.73, "hydrogen_bonds_accepted": 0}, {"atoms": "Al6–Cl8", "group": "Cl", "length_ang": 2.305, "bond_order": 0.63, "charge": -0.57, "hydrogen_bonds_accepted": 0}, {"atoms": "Al6–Cl9", "group": "Cl", "length_ang": 2.34, "bond_order": 0.59, "charge": -0.59, "hydrogen_bonds_accepted": 0}, {"atoms": "Al6–F10", "group": "F", "length_ang": 1.783, "bond_order": 0.41, "charge": -0.64, "hydrogen_bonds_accepted": 1}, {"atoms": "Al6–O12", "group": "OH₂", "length_ang": 1.937, "bond_order": 0.35, "charge": -0.73, "hydrogen_bonds_accepted": 0}, {"atoms": "Al6–O13", "group": "OH₂", "length_ang": 2.0, "bond_order": 0.31, "charge": -0.69, "hydrogen_bonds_accepted": 0}]}], "barrier": {"at_25_C_kJ_per_mol": {"ωB97M-V": 37.9, "PBE0-D3(BJ)": 47.8, "r²SCAN-D4": 38.9, "LC-ωPBE-D3(BJ)": 40.8, "ωB97M-V in C-PCM": 53.8}, "range_over_the_methods_kJ_per_mol": 15.9, "that_range_as_percent_of_ωB97M-V's_barrier": 42, "by_ωB97M-V_it_runs": "from the reactants' complex to saddle 1", "its_parts_by_ωB97M-V_kJ_per_mol": {"energy_in_a_vacuum": 76.7, "the_continuum": -55.6, "zero_point_energy": 10.6, "thermal_enthalpy": -3.2, "minus_T_times_entropy": 9.5}, "the_same_rise_by_the_structures'_B3LYP-D4_kJ_per_mol": 47.1}, "rates": [{"celsius": 25, "barrier_by_ωB97M-V_kJ_per_mol": 37.9, "log10_of_the_rate_per_second_with_1_mol_per_L_of_etchant": {"ωB97M-V": 6.2, "PBE0-D3(BJ)": 4.4, "r²SCAN-D4": 6.0, "LC-ωPBE-D3(BJ)": 5.7, "ωB97M-V in C-PCM": 3.4}}, {"celsius": 80, "barrier_by_ωB97M-V_kJ_per_mol": 39.4, "log10_of_the_rate_per_second_with_1_mol_per_L_of_etchant": {"ωB97M-V": 7.0, "PBE0-D3(BJ)": 5.6, "r²SCAN-D4": 6.9, "LC-ωPBE-D3(BJ)": 6.6, "ωB97M-V in C-PCM": 4.7}}], "other_minima": [{"point": "intermediate 2", "what": "an intermediate with the bond whole, and a new group other than water on the metal", "molecules": "Al₂H₇O₅Cl₂F + 3 H₂O", "free_energy_at_25_C_kJ_per_mol": {"ωB97M-V": -37.0, "PBE0-D3(BJ)": -28.8, "r²SCAN-D4": -37.4, "LC-ωPBE-D3(BJ)": -30.3, "ωB97M-V in C-PCM": -44.5}, "energy_without_thermal_terms_by_ωB97M-V_kJ_per_mol": -108.5, "centre": "Al6", "centre's_charge": 1.24, "centre's_neighbours": [{"atoms": "Al6–O5", "group": "O(Al), which leaves", "length_ang": 1.694, "bond_order": 0.68, "charge": -1.15, "hydrogen_bonds_accepted": 0}, {"atoms": "Al6–Cl8", "group": "Cl", "length_ang": 2.196, "bond_order": 0.73, "charge": -0.48, "hydrogen_bonds_accepted": 1, "angle_from_the_leaving_atom": 111}, {"atoms": "Al6–Cl9", "group": "Cl", "length_ang": 2.182, "bond_order": 0.74, "charge": -0.49, "hydrogen_bonds_accepted": 0, "angle_from_the_leaving_atom": 114}, {"atoms": "Al6–F10", "group": "F", "length_ang": 1.726, "bond_order": 0.49, "charge": -0.64, "hydrogen_bonds_accepted": 1, "angle_from_the_leaving_atom": 112}]}], "ways_into_side_wells": [{"from": "intermediate 1", "to": "intermediate 2", "point": "saddle 3", "what": "Between the two ends of its descents, H21 moves from O5 to O11.", "unstable_mode_per_cm": "644i", "that_mode_mostly_changes": ["O5–H21", "O11–H21"], "free_energy_at_25_C_kJ_per_mol": {"ωB97M-V": -26.9, "PBE0-D3(BJ)": -33.8, "r²SCAN-D4": -39.0, "LC-ωPBE-D3(BJ)": -26.3, "ωB97M-V in C-PCM": -32.9}, "energy_without_thermal_terms_by_ωB97M-V_kJ_per_mol": -82.4, "centre": "Al6", "centre's_charge": 1.28, "centre's_neighbours": [{"atoms": "Al6–O5", "group": "O(Al), which leaves", "length_ang": 1.75, "bond_order": 0.53, "charge": -1.02, "hydrogen_bonds_accepted": 1}, {"atoms": "Al6–Cl8", "group": "Cl", "length_ang": 2.161, "bond_order": 0.79, "charge": -0.47, "hydrogen_bonds_accepted": 0, "angle_from_the_leaving_atom": 111}, {"atoms": "Al6–Cl9", "group": "Cl", "length_ang": 2.161, "bond_order": 0.79, "charge": -0.47, "hydrogen_bonds_accepted": 0, "angle_from_the_leaving_atom": 111}, {"atoms": "Al6–F10", "group": "F", "length_ang": 1.721, "bond_order": 0.49, "charge": -0.64, "hydrogen_bonds_accepted": 1, "angle_from_the_leaving_atom": 106}], "other_changing_bonds": [{"atoms": "O5–H21", "length_ang": 1.226, "bond_order": 0.39}, {"atoms": "O11–H21", "length_ang": 1.197, "bond_order": 0.43}]}], "net_reaction": {"about": "That bond's reaction with the neutral reagent, between separate molecules in the continuum with no explicit water, each at 1 mol/L but for water, which is pure. The form of [OH][Al]([OH])(<-[OH2])[O][Al](<-[OH2])([Cl])[Cl] that is used has OH(Al) and OH(Al)(Al) in place of the named form's O(Al)(Al) and OH₂(Al), since none was found that is clearly lower by ωB97M-V. Against eight measured equilibria, ωB97M-V's net reactions are 28 kJ/mol (109%) too favourable for the four in which HF replaces a borate's OH, and 6 (47%) off on average for the rest. Against the NBS tables (Wagman et al., J. Phys. Chem. Ref. Data 11, Suppl. 2, 1982), ωB97M-V in SMD hydrates a lone HF 14 kJ/mol (43%) too weakly, and a water 4 kJ/mol (16%) too strongly, which by itself makes the side with HF too high.", "smiles": "F + [OH][Al]([OH])(<-[OH2])[O][Al](<-[OH2])([Cl])[Cl] >> [OH2]->[Al]([F])([Cl])[Cl] + [OH][Al]([OH])([OH])<-[OH2]", "free_energy_at_25_C_kJ_per_mol": {"ωB97M-V": -13.4, "PBE0-D3(BJ)": -5.7, "r²SCAN-D4": -10.2, "LC-ωPBE-D3(BJ)": -9.0, "CCSD(T)": -15.3, "ωB97M-V in C-PCM": -0.4}, "energy_without_thermal_terms_by_ωB97M-V_kJ_per_mol": 4.3}, "other_saddles_or_held_points": {"about": "These are the structures' own B3LYP-D4 energies, with no thermal terms, above the reactants' complex. None is on the paths above.", "list": [{"between": ["the reactants' complex", "intermediate 2"], "is_a_saddle": true, "energy_kJ_per_mol": 66.7, "changing_bonds_ang": ["Al–F 2.45", "F–H 1.03", "O–H 1.39"]}]}, "starts_in_the_search": 10372, "series": ["MCl₂(H₂O)–OM(OH)₂(H₂O), in which what changes is the element M", "AlCl₂(H₂O)–OAl(OH)₂(H₂O) with each etchant"], "structures_ang": {"the separate cluster": ["O -2.290 -1.259 1.326", "Al -0.716 -0.586 1.120", "O -0.046 -0.225 2.669", "O 0.404 -1.656 0.121", "O -0.722 0.831 -0.040", "Al 0.448 1.395 -1.314", "O 1.242 -0.122 -1.676", "Cl 1.769 2.876 -0.476", "Cl -0.681 2.215 -2.953", "H -2.800 -1.521 0.548", "H 0.825 0.193 2.715", "H 0.880 -1.161 -0.658", "H 1.033 -2.251 0.562", "H 2.134 -0.154 -2.049", "H -1.479 1.426 0.107"], "the reactants' complex": ["O -0.488 -2.582 1.194", "Al 0.739 -1.368 0.760", "O 1.945 -0.993 1.962", "O 1.466 -1.685 -0.805", "O -0.310 0.063 0.475", "Al -0.841 1.203 -0.937", "O 0.206 0.098 -2.153", "Cl -1.453 2.528 -2.685", "Cl -2.064 2.410 0.645", "F -2.596 -2.168 0.200", "O -2.360 0.006 -1.282", "O 2.317 1.700 1.425", "O 0.769 2.235 -0.633", "H -0.265 -3.520 1.275", "H 1.746 -1.145 2.896", "H 2.429 -1.669 -0.889", "H -0.275 -0.288 -2.901", "H 0.764 -0.644 -1.734", "H -0.749 0.391 1.277", "H -1.649 -2.396 0.662", "H -2.462 -0.794 -0.698", "H -3.240 0.403 -1.381", "H 2.078 2.222 2.206", "H 2.215 0.753 1.703", "H 0.745 3.196 -0.764", "H 1.333 2.043 0.184"], "saddle 1": ["O 0.250 0.560 1.671", "Al 1.138 -0.327 0.228", "O 0.294 -1.991 0.907", "O 2.700 -0.591 1.052", "O -0.383 -0.103 -0.920", "Al -2.108 -0.589 -0.773", "O -2.309 -1.395 0.778", "Cl -2.206 -2.322 -2.157", "Cl -3.550 0.778 -1.641", "F -1.926 1.323 0.948", "O 1.648 1.414 -0.516", "O 1.923 -1.297 -1.301", "O -0.438 3.026 -0.401", "H 0.206 0.082 2.513", "H -0.706 -1.927 0.968", "H 2.790 -0.187 1.924", "H -0.146 0.301 -1.769", "H -1.093 2.427 0.051", "H -2.426 -0.756 1.498", "H -0.716 0.902 1.441", "H 0.904 2.098 -0.507", "H 2.429 1.825 -0.113", "H 1.346 -1.791 -1.907", "H 2.700 -1.853 -1.125", "H 0.493 -2.812 0.428", "H -0.813 3.204 -1.277"], "intermediate 1": ["O 1.432 -0.236 0.839", "Al 0.694 0.920 -0.556", "O 2.144 1.957 -0.676", "O 1.346 -0.307 -1.962", "O -0.863 -0.108 -0.590", "Al -1.268 -1.961 -0.282", "O -0.563 -1.770 1.367", "Cl -1.692 -4.236 0.114", "Cl -3.417 -1.505 -0.697", "F -0.191 -2.379 -1.606", "O -0.135 2.066 -1.953", "O -1.429 0.501 2.564", "O -0.163 2.003 0.828", "H 2.248 -0.713 0.619", "H 2.763 1.903 0.063", "H 2.299 -0.485 -1.992", "H -1.679 0.411 -0.629", "H 0.407 2.653 1.267", "H -0.506 -2.580 1.893", "H -0.659 1.639 -2.650", "H -1.072 0.547 3.464", "H 0.473 2.681 -2.398", "H 0.872 -1.179 -1.953", "H -1.149 -0.387 2.213", "H 0.757 -0.922 1.161", "H -0.650 1.490 1.550"], "saddle 2": ["O 0.599 -0.177 1.531", "Al 1.237 0.125 -0.288", "O 1.364 2.081 0.102", "O 1.084 -1.787 -0.779", "O -0.500 0.352 -0.772", "Al -2.599 -1.388 0.181", "O -1.945 -0.552 1.577", "Cl -4.091 -2.793 0.980", "Cl -3.658 -0.166 -1.264", "F -1.467 -2.427 -0.593", "O 2.955 -0.163 0.141", "O -1.250 2.625 0.298", "O 1.830 0.533 -2.171", "H 1.065 -0.851 2.049", "H 1.973 2.361 0.803", "H 1.655 -2.418 -0.313", "H -0.737 0.312 -1.705", "H 1.288 0.235 -2.920", "H -2.329 -0.763 2.440", "H 3.341 0.402 0.822", "H -1.153 1.716 -0.119", "H -1.637 2.464 1.172", "H 0.156 -2.123 -0.721", "H 0.476 2.485 0.304", "H -0.400 -0.351 1.616", "H 2.743 0.269 -2.370"], "the products' complex": ["O -0.407 1.788 -0.706", "Al 1.358 1.589 -0.500", "O 1.810 0.403 0.763", "O 1.274 0.147 -1.835", "O 2.589 2.487 -1.380", "Al -1.249 -1.961 0.181", "O 0.526 -1.775 0.892", "Cl -0.999 -4.212 -0.245", "Cl -2.074 -2.306 2.343", "F -0.650 -1.482 -1.430", "O 1.376 3.137 0.811", "O -1.702 -0.096 0.442", "O -3.091 -2.126 -0.582", "H 0.641 -2.115 1.793", "H 1.958 0.747 1.655", "H 0.540 -0.520 -1.700", "H 2.907 2.098 -2.204", "H -3.469 -3.022 -0.578", "H 1.038 -0.870 0.843", "H 0.885 3.035 1.643", "H -1.847 0.173 1.363", "H 2.245 3.498 1.051", "H 2.090 -0.360 -1.971", "H -1.186 0.660 -0.031", "H -0.791 2.617 -0.391", "H -3.774 -1.534 -0.226"], "intermediate 2": ["O -1.638 -0.143 -0.997", "Al -0.680 -1.111 0.306", "O 0.372 -1.882 -1.191", "O -1.334 -2.689 0.730", "O 0.708 -0.321 0.950", "Al 1.535 1.157 0.996", "O -0.369 0.803 -3.037", "Cl 2.308 1.558 3.013", "Cl 0.316 2.867 0.400", "F 2.901 1.164 -0.058", "O -1.907 -0.283 1.611", "O 2.094 -0.150 -2.291", "O -0.902 0.889 3.773", "H -2.254 0.532 -0.670", "H -0.096 -2.343 -1.905", "H -0.994 -3.447 0.238", "H -1.509 0.163 2.418", "H -0.406 1.771 -3.062", "H 2.794 -0.437 -2.897", "H 0.045 1.100 3.669", "H -2.662 -0.808 1.917", "H -1.157 0.241 -1.812", "H 1.050 -1.291 -1.622", "H 2.536 0.336 -1.560", "H -1.327 1.745 3.939", "H 0.576 0.578 -2.858"], "saddle 3": ["O -1.764 -0.285 -1.194", "Al -0.171 -0.510 -0.512", "O 0.992 -1.125 -1.807", "O -0.067 -1.573 0.871", "O 0.470 1.077 -0.091", "Al 1.760 2.046 -0.769", "O -3.149 1.533 0.267", "Cl 3.310 2.413 0.691", "Cl 0.999 3.912 -1.549", "F 2.423 1.131 -2.066", "O -0.939 1.959 1.665", "O -0.781 -0.245 3.126", "O 2.226 -3.359 -1.457", "H -2.290 -1.063 -1.426", "H 1.649 -0.456 -2.110", "H -0.504 -2.435 0.830", "H -0.048 -0.265 3.761", "H -2.713 0.872 -0.336", "H -3.415 2.269 -0.305", "H 1.473 -2.013 -1.672", "H -0.201 1.580 0.803", "H -1.838 1.898 1.221", "H -0.482 -0.801 2.357", "H -0.913 1.205 2.329", "H 1.918 -4.055 -2.061", "H 2.056 -3.707 -0.566"]}, "run_times": ["search by a learned potential (OrbMol-v2) plus a model of solvation (26 atoms): 990 s on 32 vCPUs (AMD EPYC).", "convergence of saddles, with the descents to their ends, by B3LYP-D4 in C-PCM water, in PySCF, 7 runs (26 atoms): 389 to 983 s each on 16 vCPUs (AMD EPYC).", "relaxation of the lowest candidates by B3LYP-D4 in C-PCM water, in PySCF, 8 runs (26 atoms): 312 to 794 s each on 16 vCPUs (AMD EPYC, Intel Xeon).", "search by a learned potential (OrbMol-v2) plus a model of solvation, 7 runs (11 to 26 atoms): 82 to 1,702 s each on 16 vCPUs (AMD EPYC, Intel Xeon).", "vibrations by B3LYP-D4 in C-PCM water, in PySCF, 9 runs (26 atoms): 538 to 1,185 s each on 32 vCPUs (AMD EPYC, Intel Xeon).", "def2-TZVPD single points in PySCF, in four functionals in SMD water, and in ωB97M-V also in C-PCM and a vacuum, 14 runs (26 atoms): 527 to 1,007 s each on 8 vCPUs (AMD EPYC, Intel Xeon).", "relaxation of the lowest candidates by B3LYP-D4 in C-PCM water, in PySCF, 2 runs (15 atoms): 186 to 209 s each on 8 vCPUs (AMD EPYC).", "vibrations by B3LYP-D4 in C-PCM water, in PySCF, 2 runs (15 atoms): 258 to 293 s each on 16 vCPUs (AMD EPYC).", "def2-TZVPD single points in PySCF, in four functionals in SMD water, and in ωB97M-V also in C-PCM and a vacuum, 7 runs (2 to 15 atoms): 11 to 371 s each on 4 vCPUs (AMD EPYC, Intel Xeon).", "relaxation of the lowest candidates by B3LYP-D4 in C-PCM water, in PySCF, 8 runs (2 to 11 atoms): 12 to 145 s each on 4 vCPUs (AMD EPYC, Intel Xeon).", "vibrations by B3LYP-D4 in C-PCM water, in PySCF, 5 runs (2 to 11 atoms): 7 to 184 s each on 4 vCPUs (AMD EPYC, Intel Xeon).", "search by a learned potential (OrbMol-v2) plus a model of solvation, 3 runs (2 to 10 atoms): 11 to 229 s each on 4 vCPUs (AMD EPYC)."]}